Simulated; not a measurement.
{"formula": "LiCa7Ge3H3", "space_group": "Pnma", "property": "point defect", "of": {"defect": "Pm on Ca's site", "site": ["Ca", "8d", 0.1847, 0.119, 0.5457]}, "method": {"name": "r²SCAN supercell at one k-point, searched from several starting structures in PBEsol, corrected for its size, and set against HSE06's band edges, with the 4f electrons of Pm held in the core, as many as Pm³⁺ has", "program": "VASP 6.6.1, with our DFT code for the band edges and the permittivity, and pydefect 0.10.1 for the correction", "known_error": "This sort of defect wasn't checked systematically, but donors' levels deeper than 0.1 eV were 0.4 eV from measured ones on average, and anion vacancies' 0.6 eV; any level at which the 4f shell of Pm gains or loses an electron is missing, and so is any charge that needs one; formation energies were 0.5 eV off for Schottky and Frenkel pairs, nearly all in halides, and a like calculation of neutral oxygen vacancies was 0.8 eV off."}, "notes": ["Only the nearest neighbours are listed, so longer bonds may be left out."], "caution": "Some of these results are doubtful; see the notes after them.", "values": {"host_band_gap_eV": 1.24, "stable_charges": [1, 0], "transition_levels": [{"charges": "+1/0", "above_valence_band_eV": 1.23, "below_conduction_band_eV": 0.01, "kind": "shallow donor"}], "formation_energy_with_fermi_level_at_valence_band_top_eV": {"+1": -0.46, "0": 0.77}, "formation_energy_with_fermi_level_in_mid_gap_eV": 0.16, "growth_for_these_energies": {"favours_the_defect": "most", "chemical_potentials_from_elements_at_0_K_eV": {"Pm": -0.28, "Ca": -0.04}, "in_equilibrium_with": ["solid Ca₂Ge from the Materials Project", "solid Li₂Ca from the Materials Project", "solid PmH₂ (structure by analogy)", "solid LiPmGe (structure by analogy)"]}}, "structure": {"cell": {"a": 9.822, "b": 13.714, "c": 8.727}, "sites": [["Li", "4c", 0.135, 0.25, 0.2443], ["Ca", "4c", 0.3838, 0.25, 0.8047], ["Ca", "8d", 0.0892, 0.1101, 0.945], ["Ca", "8d", 0.1135, 0.6105, 0.6698], ["Ca", "8d", 0.1847, 0.119, 0.5457], ["Ge", "4c", 0.3929, 0.25, 0.4235], ["Ge", "8d", 0.1317, 0.5251, 0.2875], ["H", "4c", 0.0234, 0.25, 0.4597], ["H", "4c", 0.1334, 0.25, 0.748], ["H", "4c", 0.2479, 0.25, 0.0408]], "relaxed_in": "r²SCAN", "starting_structure": "a calculated one from the Materials Project"}, "ground_state": {"method": "r²SCAN", "program": "our DFT code", "energy_above_hull_meV_per_atom": 0, "magnetic_order": "none"}, "notes_on_the_results": {"notes": ["Charges from +1 to −1 were calculated, in a supercell of 112 atoms whose images lie 13.1 Å apart. There, at one mean-value k-point, away from Γ, VASP relaxed twelve defect structures with PBEsol, and then, with r²SCAN, the best at each charge that the defect held. A relaxation stops, often at its first step in the second functional, once it is predicted to gain under 4 meV more in the first or 8 meV in the second, and that gain is counted. One that runs out of steps may have up to 50 meV left. The size correction (after Kumagai and Oba) uses a static permittivity of 21 to 31 by axis. Of three sites it is on the one that is lowest at a charge of +1, by 0.10 and 0.13 eV in PBEsol. Its other charges were started only there, and on another site its levels may differ. Of the four sites that Ca has, only three were calculated.", "Aligned by the mean electrostatic potential, HSE06's valence-band top lies 0.16 eV below r²SCAN's, and its conduction-band bottom 0.10 eV above r²SCAN's, whose gap is 0.99 eV with the supercell's settings. Unless it is said below, a deep level stays put while those edges move, so its depth changes by that edge's shift.", "The level (+1/0) is shallow: no deeper state of its electron was found by a search that began in PBEsol, and a hydrogen-like model with a calculated band mass of 0.55 free-electron masses binds it by roughly 0.012 eV.", "At a charge of +1, it has 2 H at 2.49 to 2.52 Å and 3 Ge at 2.88 to 3.00 Å, where Ca had 2 H at 2.51 to 2.57 Å and 3 Ge at 2.92 to 3.06 Å.", "The 4f electrons of Pm are held in the core, so any band edge, level or trapping that they would bring is left out. At a charge of −1 the extra electrons spread widely from each of the search's usual starting structures that settled in PBEsol, whose conduction band lies too low. So four distorted starting structures were relaxed again at a k-point where that band lies 0.13 eV higher. None gave a settled structure with those electrons localised in the gap. A DX centre isn't ruled out.", "H₂ is taken as no richer than at 1000 K and 1 bar, and all else is at 0 K. With the Fermi level less than 0.46 eV above the valence-band top its energy is below zero, so it would form until it had pushed the Fermi level back.", "The remaining notes are on the crystal's structure and ground state.", "At its size, the gap in r²SCAN is typically 20 to 40% too narrow, by our tests, and can be under half the real one."]}, "run_times": {"this_property": ["Our DFT code, r²SCAN single point (56 atoms, 8 k-points): 48 s on 4 vCPUs (Intel Xeon).", "Our DFT code, HSE06 single point with band energies (56 atoms, 4 k-points, bands at 1 k-point): 3.8 min on 32 vCPUs (Intel Xeon).", "Our DFT code, r²SCAN single point with band energies (56 atoms, 24 k-points, bands at 4 k-points): 18 s on 16 vCPUs (AMD EPYC).", "Our DFT code, r²SCAN DFPT Γ-point phonons, permittivity and Born charges with their ground state (56 atoms, 24 k-points, further k-points of its own for the field's response): 9.5 min on 16 vCPUs (AMD EPYC).", "pydefect, finite-size charge corrections, 11 runs: 2 s each on 4 vCPUs (AMD EPYC), summing to 22 s.", "Its runs, timed or not, include those on the perfect crystal, and any on an element, but not those behind its hull of competing phases."]}}